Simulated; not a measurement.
{"formula": "Zr2FeRh", "space_group": "P4/mmm", "property": "Bader charges", "method": {"name": "r²SCAN, with Bader's analysis of the density", "program": "our DFT code", "known_error": "In our tests on over 100 crystals, our DFT code's and VASP's mean charges of an element differed by 0.01 e in the median, and by about 0.3 e at most, in perchlorates, where our DFT code's match a calculation with all the electrons."}, "notes": ["A Bader charge is not an oxidation state: in a salt it's usually smaller, and in an alloy it also counts how the atoms share the space.", "Our own script averages the atoms' charges, and gives any maximum of the density on a bond between two like atoms of a non-metal or metalloid to those atoms.", "Electrons between the atoms, as in an electride, count as an atom's unless the density has a maximum there.", "The remaining notes are on the crystal's structure and ground state.", "r²SCAN puts the magnetic metals Cr, Fe and Co too low in energy beside many of their compounds, so one that has been made can seem unstable, most of all where that element is among its competing phases.", "r²SCAN can give a metal moments that are too large, or that the real one lacks, and can choose the wrong order."], "structure": {"cell": {"a": 3.236, "c": 6.501}, "sites": [["Zr", "2g", 0, 0, 0.2412], ["Fe", "1c", 0.5, 0.5, 0], ["Rh", "1d", 0.5, 0.5, 0.5]], "relaxed_in": "r²SCAN", "starting_structure": "a guess, made by putting other elements into a known structure and scaling its cell"}, "values": {"mean_charges_e": {"Zr": 1.39, "Fe": -1.22, "Rh": -1.57}, "mean_basin_volumes_Å3": {"Zr": 14.1, "Fe": 18.1, "Rh": 21.8}}, "ground_state": {"method": "r²SCAN", "program": "our DFT code", "energy_above_hull_meV_per_atom": 45, "magnetic_order": "ferromagnetic"}, "run_times": {"this_property": ["Our DFT code, r²SCAN single point with Bader charges (4 atoms, 3,600 k-points, spin-polarised): 89 s on 4 vCPUs (AMD EPYC)."]}}